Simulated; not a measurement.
{"formula": "Ca4NpN4", "space_group": "C2/m", "property": "orbital make-up of the electronic states", "method": {"name": "r²SCAN, with Löwdin's projections of the states", "program": "our DFT code", "known_error": "In our tests on 61 crystals, our DFT code and VASP agreed within 0.05 eV on a centre and 1 point on a share nine times in ten, but another choice of orbitals often changes a share by 10 to 60% of itself, and typically moves a centre by 0.1 eV, or by 0.3 for an early metal's d and 0.7 for a metal's p."}, "notes": ["Our DFT code projects the states on free atoms' orbitals, made orthogonal by Löwdin's method, and our own script averages over energy, so counts and shares are approximate.", "A shell's centre is the mean energy of the middle 80% of its filled states, over all its element's atoms, and its marks are the means around their 10% and 90% points. Its count includes its share of the bonds, so a formally empty shell has one too.", "What a shell has below the lowest energy that is counted, as in the 2s bands of N, O and F, is left out, so its count can be short.", "Energies are from the valence-band top, and states are counted down to −12 eV. A shell may have gaps between its marks, so its centre is a mean and needn't be a level. Weight in a distant band can pull a mark far out, and the centre too.", "In reality the 5f states of Np are much changed by spin–orbit coupling and by correlation, which are left out, so their figures are only a rough guide.", "The shares of the highest filled and the lowest empty state are means over any states that are degenerate with them. Those within 0.3 eV can differ, since a flatter band nearby can outweigh that state.", "The rest of the states lies in shells that aren't named, such as most elements' outer s, or in no orbital, as between the atoms. Most metals' empty p shells aren't projected on, so their neighbours' counts and shares take in part of that weight.", "The empty d shell of Ca is projected on for the shares, and not for the counts.", "The d shells of Ca and Np are wide enough to take in part of the neighbours' states, so their weight in the filled states can be too high.", "The remaining notes are on the crystal's structure and ground state.", "A partly filled 5f shell has several states in r²SCAN, and a calculation can end in one that is up to 0.1 eV per atom above the lowest, with another gap and another ranking of the magnetic orders.", "The ground state's moments on neptunium are the spins alone, without the orbital moments that spin–orbit coupling brings. The real moments on neptunium, and their order, may be quite different, or they may vanish.", "r²SCAN puts the filled 5f levels of neptunium too high and the empty ones too low, so the real gap may be much wider than r²SCAN's.", "r²SCAN can choose the wrong magnetic order, or give one to a crystal that really has none."], "caution": "The crystal's structure or ground state is in some doubt; see the notes after the results.", "structure": {"cell": {"a": 11.698, "b": 3.53, "c": 8.628, "beta": 121.26}, "sites": [["Ca", "4i", 0.2021, 0, 0.8082], ["Ca", "4i", 0.3899, 0, 0.61], ["Np", "2a", 0, 0, 0], ["N", "4i", 0.1796, 0, 0.2666], ["N", "4i", 0.4158, 0, 0.0865]], "relaxed_in": "r²SCAN", "starting_structure": "a calculated one from the Alexandria database"}, "values": {"filled_shells": {"Np 6d": {"electrons_per_atom": 1.9, "centre_eV": -3.33, "lower_mark_eV": -4.2, "upper_mark_eV": -2.1}, "Np 5f": {"electrons_per_atom": 3.7, "centre_eV": -1.66, "lower_mark_eV": -3.0, "upper_mark_eV": -0.4}, "N 2p": {"electrons_per_atom": 4.3, "centre_eV": -2.56, "lower_mark_eV": -3.8, "upper_mark_eV": -1.6}}, "shares_within_0.3_eV_of_the_valence_band_top_percent": {"Np 5f": 38, "Ca 3d": 27, "N 2p": 7, "Np 6d": 3, "the rest": 26}, "shares_within_0.3_eV_of_the_conduction_band_bottom_percent": {"Np 5f": 55, "Ca 3d": 17, "N 2p": 15, "Np 6d": 5, "the rest": 8}, "shares_of_the_highest_filled_state_percent": {"Ca 3d": 45, "Np 5f": 12, "N 2p": 6, "Np 6d": 2, "the rest": 34}, "shares_of_the_lowest_empty_state_percent": {"Np 5f": 55, "Ca 3d": 16, "N 2p": 15, "Np 6d": 8, "the rest": 5}}, "ground_state": {"method": "r²SCAN", "program": "our DFT code", "energy_above_hull_meV_per_atom": 24, "magnetic_order": "antiferromagnetic"}, "notes_on_the_results": {"notes": ["The remaining notes are on the crystal's structure and ground state.", "The ground state's band edges weren't searched for again with spin–orbit coupling, so its gap with that may be too wide."]}, "run_times": {"this_property": ["Our DFT code, r²SCAN single point with density of states, 2 runs (36 atoms, 60 k-points, 360-point k-mesh for the density of states, spin-polarised): 12 to 14 min each on 16 vCPUs (Intel Xeon).", "Of these, the runs added for the analysis of the shells (methods run: r²SCAN) used 3.6 vCPU-hours.", "Of these, the runs added for the analysis of the band edges (methods run: r²SCAN) used 3.3 vCPU-hours.", "A calculation may also rest on runs that weren't added for it."]}}